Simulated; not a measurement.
{"formula": "AgGaAl4S8", "space_group": "P-42m", "property": "lattice thermal conductivity", "of": {"temperature_K": 600}, "method": {"name": "the phonons' Boltzmann equation with three-phonon, four-phonon and isotope scattering, and wave-like tunnelling between branches, on forces from r²SCAN", "program": "The DFT code, phono3py 4.13 and FourPhonon 1.3, with our own scripts for the force constants", "known_error": "In our test of r²SCAN near 300 K on 44 crystals that are bonded in three dimensions, it lay typically 13% above single crystals' measured values and 50% above polycrystals', and one in ten was off by a factor of 2."}, "notes": ["Ga and Al are ordered here on sites with like surroundings, over which a real sample may mix them at random. The conductivity is the ordered model's. Scattering by disorder is left out, so the disordered alloy's may be several times lower, above all where it mixes unlike masses.", "The conductivity is a mean over directions, for the perfect lattice as it is at 0 K, whether or not that survives to this temperature.", "The force constants were fitted to the forces in 100 randomly displaced supercells, with Born charges found by perturbation theory with r²SCAN.", "The strongest bonds set the cubic forces' share, which says little of a loosely held atom.", "The carriers' medians are weighted by the heat that each mode carries, and that of the free path needn't be the product of the other two. These medians follow whichever modes still carry the heat, so more scattering can raise them.", "The carriers' speed along a direction is only its part that way, and the figures that name no direction are of the mean.", "Branches are counted from the lowest at each wavevector.", "The phonons' mesh has 605 wavevectors, and a listed mode's share of the heat is that of all its equivalent wavevectors together. The modes nearest Γ also stand for the longer waves that the mesh misses, so their shares, and those of the lowest frequencies, depend on the mesh. The four-phonon rates are sampled at random, so the lifetime and share of a mode that is scattered mostly that way can be far off.", "Tunnelling between branches is in the conductivity, and is left out of the shares of the heat and of the medians.", "An element's sites are numbered in the order in which the structure lists them.", "Wavevectors q are in the reciprocal axes of the conventional cell.", "The remaining notes are on the crystal's structure and ground state.", "r²SCAN puts Cu's and Ag's filled d levels too high, so such a compound's gap is typically 0.6 to 1.1 eV too narrow, and can close."], "values": {"conductivity_W_per_m_K": 1.7, "conductivity_by_axis_W_per_m_K": {"a": 2.3, "b": 2.3, "c": 0.47}, "isotopically_pure_conductivity_W_per_m_K": 1.7, "conductivity_in_100_nm_grains_W_per_m_K": 1.5, "conductivity_by_axis_within_one_100_nm_grain_W_per_m_K": {"a": 2.0, "b": 2.0, "c": 0.34}, "frequency_below_which_heat_is_carried_in_100_nm_grains_cm-1": {"50%": 104, "90%": 319}, "percent_of_heat_by_the_lowest_three_branches_in_100_nm_grains": 25, "lattice_thermal_diffusivity_mm2_per_s": 0.92, "isochoric_heat_capacity_MJ_per_m3_K": 1.83, "heat_carriers": {"median_free_path_nm": 5.7, "median_speed_km_per_s": 2.1, "median_lifetime_ps": 2.8, "percent_of_heat_capacity_that_carries_half_the_heat": 3.1}, "heat_carriers_along_the_best_direction": {"median_speed_km_per_s": 1.7, "median_lifetime_ps": 2.5, "percent_of_heat_capacity_that_carries_half_the_heat": 2.5}, "heat_carriers_along_the_worst_direction": {"median_speed_km_per_s": 2.0, "median_lifetime_ps": 17, "percent_of_heat_capacity_that_carries_half_the_heat": 0.06}, "frequency_below_which_heat_is_carried_cm-1": {"50%": 92, "90%": 308}, "percent_of_heat_by_frequency_cm-1": {"0 to 50": 33, "50 to 100": 20, "100 to 150": 26, "150 to 200": 7, "200 to 250": 2, "250 to 300": 1, "300 to 350": 4, "350 to 400": 2, "400 to 450": 2, "over 450": 3}, "percent_of_heat_by_branch": {"1": 16, "2": 11, "3": 6, "4": 9, "5": 5, "6": 5, "7 to 42": 48}, "modes_that_carry_the_most_heat": [{"branch": 1, "at": "q = (1/11, 0, 0)", "equivalent_wavevectors": 4, "frequency_cm-1": 15, "speed_km_per_s": 2.6, "lifetime_ps": 70, "percent_of_heat": 5.7}, {"branch": 2, "at": "q = (1/11, 0, 0)", "equivalent_wavevectors": 4, "frequency_cm-1": 23, "speed_km_per_s": 3.5, "lifetime_ps": 19, "percent_of_heat": 2.9}, {"branch": 1, "at": "q = (1/11, 0, 1/5)", "equivalent_wavevectors": 8, "frequency_cm-1": 19, "speed_km_per_s": 2.1, "lifetime_ps": 27, "percent_of_heat": 2.5}, {"branch": 2, "at": "q = (1/11, 1/11, 0)", "equivalent_wavevectors": 4, "frequency_cm-1": 25, "speed_km_per_s": 3.1, "lifetime_ps": 25, "percent_of_heat": 2.5}, {"branch": 3, "at": "q = (0, 0, 1/5)", "equivalent_wavevectors": 2, "frequency_cm-1": 25, "speed_km_per_s": 4.1, "lifetime_ps": 17, "percent_of_heat": 1.8}, {"branch": 1, "at": "q = (1/11, 1/11, 0)", "equivalent_wavevectors": 4, "frequency_cm-1": 17, "speed_km_per_s": 2.0, "lifetime_ps": 43, "percent_of_heat": 1.8}, {"branch": 3, "at": "q = (1/11, 0, 0)", "equivalent_wavevectors": 4, "frequency_cm-1": 28, "speed_km_per_s": 4.2, "lifetime_ps": 6.9, "percent_of_heat": 1.4}, {"branch": 2, "at": "q = (1/11, 0, 1/5)", "equivalent_wavevectors": 8, "frequency_cm-1": 28, "speed_km_per_s": 3.0, "lifetime_ps": 7.9, "percent_of_heat": 1.4}], "heat_capacity_weighted_anharmonic_linewidth_percent_of_frequency": 3.9, "cubic_forces_at_classical_thermal_displacements_percent_of_harmonic": 25, "four_phonon_percent_of_heat_carrying_phonons_scattering": 26, "tunnelling_percent_of_conductivity": 17}, "structure": {"cell": {"a": 5.198, "c": 11.251}, "sites": [["Ag", "1a", 0, 0, 0], ["Ga", "1b", 0.5, 0.5, 0.5], ["Al", "4m", 0, 0.5, 0.2605], ["S", "4n", 0.2408, 0.2408, 0.3871], ["S", "4n", 0.2595, 0.2595, 0.8501]], "relaxed_in": "r²SCAN", "starting_structure": "a calculated one, made by putting other elements into a structure from the Materials Project or the Crystallography Open Database and relaxing it with the learned potential PET-OMat"}, "ground_state": {"method": "r²SCAN", "program": "dft", "energy_above_hull_meV_per_atom": 16, "magnetic_order": "none"}, "notes_on_the_results": {"notes": ["The conductivity would be 36% higher without four-phonon scattering, and 1% lower in the relaxation-time approximation.", "Our own correction for the longest sound waves, which phono3py's mesh samples poorly, gives 8% of the conductivity.", "The grains' walls are taken to scatter every phonon. The conductivity in grains includes 0.29 W/(m K) of tunnelling, which was calculated again with the walls' scattering added to the modes' widths. The values by axis within one grain include tunnelling.", "Tunnelling isn't calculated again for the mean values without four-phonon scattering and with one isotope of each element, but is held at 0.29 W/(m K).", "By the fitted force constants, the lowest optical mode at Γ is 50 cm⁻¹, moving the atoms mostly perpendicular to c, with 65% of its kinetic energy on Ag and 20% on S (13% on S2); and the lowest mode of the waves that double the cell, at Z, is 24 cm⁻¹, moving the atoms mostly perpendicular to c, with 42% of its kinetic energy on S (22% on S1 and 19% on S2), 28% on Ag, 17% on Al and 13% on Ga. Under 40 cm⁻¹ the fit can be off by tens of cm⁻¹, and can hide a weak instability. A mode can be low because its atoms are heavy, so these shares needn't show which atom is held most loosely.", "A separate calculation of its harmonic spectrum, by frozen waves, found no imaginary mode at its own wavevectors."]}, "run_times": {"this_property": ["Drawing of randomly displaced supercells: 2 s on 4 vCPUs (AMD EPYC).", "r²SCAN single point, 33 runs: from 5 s (42 atoms, 16 k-points) to 36 s (70 atoms, 2×2×2 k-mesh) on 16 vCPUs, summing to 7.5 min.", "r²SCAN single point, 70 runs: from 12 s (42 atoms, 8 k-points) to 2.2 min (70 atoms, 6 k-points) on 4 vCPUs, summing to 44 min.", "r²SCAN single point (56 atoms, 2×2×2 k-mesh): 3 s on one H100 GPU.", "r²SCAN DFPT permittivity and Born charges with their ground state (14 atoms, 64 k-points, further k-points of its own for the field's response): 49 s on 4 vCPUs (Intel Xeon 6975P-C).", "phono3py and FourPhonon, phonon Boltzmann transport with three-phonon scattering and randomly sampled four-phonon processes, after a fit of force constants to given forces (14 atoms, 605 three-phonon q-points): 3.4 min on 16 vCPUs (Intel Xeon).", "Together these used 5.9 vCPU-hours and 3 s of an H100."]}}